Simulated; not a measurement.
{"formula": "YScPt2", "space_group": "P4/mmm", "property": "optical response and colour of a metal", "method": {"name": "r²SCAN", "program": "dft", "known_error": "In our tests on 21 metals, its reflectance near 633 nm missed the measured one by 4 percentage points in the median, but by 19 to 28 in copper, TiN and AuAl₂, and in an earlier test by 38 in VN."}, "notes": ["The spectrum is that of independent particles, without local fields or spin–orbit coupling. The free electrons' damping isn't calculated, but taken as 0.1 eV. The transitions between bands are smeared by 0.1 eV, and their lifetimes, which would smooth peaks and dips, are left out.", "A reflectance is a flat surface's at normal incidence, and the colour is that of its mirror reflection in daylight. They and ε are means over polarisations. The film is free-standing and has that mean ε, and the sunlight is AM1.5G. The sphere is far smaller than the wavelength, and a value for a range is a mean over photon energy. The dip is the lowest clear local minimum from 390 to 750 nm, and its place is only rough.", "The lowest plasmon is taken as the first energy at which ε₁ rises through zero with an ε₂ under 2, or under 5 if that zero is sharp. The strongest peak of energy loss can lie far higher. Over 8 eV ε₁ often grazes zero, so the plasmon can be many eV wide, and another zero could have counted. Its energy hasn't been tested against measurement."], "structure": {"cell": {"a": 3.371, "c": 6.823}, "sites": [["Y", "1a", 0, 0, 0], ["Sc", "1b", 0, 0, 0.5], ["Pt", "2h", 0.5, 0.5, 0.2737]], "relaxed_in": "r²SCAN", "starting_structure": "a calculated one from the Alexandria database"}, "values": {"unscreened_plasma_energy_of_free_electrons_eV": 6.64, "polarisation_of_plasmon_and_onset": "none, as they are those of the mean ε", "lowest_plasmon_eV": 11.65, "interband_onset_eV": null, "reflectance_percent": {"450 nm": 31, "550 nm": 49, "633 nm": 59, "650 nm": 61}, "permittivity_at_633_nm": {"ε1": -6.0, "ε2": 8.9}, "dip_in_reflectance": {"wavelength_nm": 400, "reflectance_percent": 20}, "interband_ε2": {"0.5 eV": 26, "0.75 eV": 8.2, "1 eV": 5.6, "1.25 eV": 8.2, "1.5 eV": 12, "2 eV": 8.1, "3 eV": 3.8, "5 eV": 15}, "plasmonic_quality_−ε1/ε2_at_633_nm": 0.68, "colour_CIELAB": {"L*": 76, "a*": -1, "b*": 22, "C*": 22}, "sunlight_absorbed_by_an_opaque_piece_percent": 37, "daylight_through_a_10_nm_film_percent": 47, "width_of_hyperbolic_range_eV": 0.0, "absorption_of_a_small_sphere_in_water_um2_per_um3": {"400 to 700 nm": 31, "700 to 1350 nm": 6.7}, "mean_interband_ε2_from_800_to_2500_nm": 9.7}, "ground_state": {"method": "r²SCAN", "program": "dft", "energy_above_hull_meV_per_atom": 64, "magnetic_order": "none"}, "notes_on_the_results": {"notes": ["The free electrons' plasma energy is 6.64 eV (6.7 across c and 6.6 along c). The mean ε₁ first rises through zero at 2.75 eV, but with an ε₂ of 4.9 that is too damped to count as a plasmon. With such a loss a zero counts only if its width is under a fifth of its energy, and this one's width is 1.30 eV. The lowest zero that is sharp, or has little loss, is the plasmon at 11.65 eV.", "Up to 8 eV, the mean ε₂ of the transitions between bands has local peaks of 12 at 1.6 eV and 16 at 4.8 eV. It is already over 1 at 0.3 eV, the lowest energy that is looked at, so no onset is given. A clear window, in which it stays under 1 just above the plasmon, is looked for only where the plasmon lies under 5 eV.", "At 633 nm, depending on the polarisation, it reflects 60% across c and 57% along c, a contrast of 3 points.", "Between 0.5 and 5 eV, a small sphere of it in water absorbs with its most prominent peak at 2.59 eV, where its cross-section for each volume is 43 μm² per μm³ and ε is −1.3 + 5.2i. The sphere's plasmon needs ε₁ near −3.5 and a small ε₂.", "From 4.86 eV to 5.01 eV, ε₁ is negative for one polarisation and positive for another. But to count as hyperbolic it has to be larger in size than ε₂ in both, and no such range is 0.05 eV wide. Within that stretch it comes nearest at 4.97 eV, where ε is −0.87 + 15i across c and 0.98 + 16i along c.", "The remaining notes are on the crystal's structure and ground state.", "The crystal lies 64 meV per atom above another structure of this formula, one from our own calculations in space group Cmcm."]}, "run_times": {"this_property": ["r²SCAN single point with independent-particle optics (4 atoms, 810 k-points, 405-point k-mesh for the optics, 76 bands, k·p interpolation between the k-points): 55 s on 4 vCPUs (Intel Xeon)."]}}